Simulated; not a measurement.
{"formula": "Mg4AuIn2", "space_group": "I4/mmm", "property": "relaxed structure and formation energy", "method": {"name": "r²SCAN", "program": "our DFT code", "known_error": "On alloys and other crystals with few anions or none in our tests, it missed measured formation enthalpies by 0.05 eV per atom and volumes by 1.5% on average. Its competing phases and elements may have used one too. Put on one zero, their energies agreed within 0.13 meV per atom in nine of ten, but about one magnetic run in fifty ended in another state."}, "notes": ["A learned potential took the relaxation's first steps, and DFT finished it. No distortion of lower symmetry was looked for, except any that an order of spins or orbitals brings, so the crystal may be unstable against one.", "The values with spin–orbit coupling rest on a further run, with no atom moved. All the others leave it out. In our tests on six compounds, our DFT code and VASP differed by 0.01 eV per atom on average in the coupling's effect on the formation energy.", "The hull is built from a list of measured and predicted phases of these elements, in the same method. Most of those were relaxed by a learned potential and then loosely by DFT, which in a few left the potential's cell as it was.", "In our tests the cohesive energies of 22 transition metals missed by 0.4 eV per atom on average, and a compound carries its elements' errors in proportion.", "The states at the Fermi level are averaged over about 0.1 eV.", "The formation energy is relative to hcp Mg, fcc Au and tetragonal In.", "Our list of phases has no other structure of this formula, so none was compared."], "values": {"formation_energy_eV_per_atom": -0.287, "energy_above_hull_meV_per_atom": 9, "cohesive_energy_eV_per_atom": 2.44, "band_gap_eV": 0.0, "states_at_fermi_level_per_eV_per_atom": 0.32, "unenhanced_sommerfeld_coefficient_mJ_per_K2_per_mol_of_atoms": 0.75, "density_g_per_cm3": 5.6, "volume_Å3_per_atom": 22.17, "magnetic_order": "none", "formation_energy_with_spin_orbit_eV_per_atom": -0.297, "band_gap_with_spin_orbit_eV": 0.0, "states_at_fermi_level_with_spin_orbit_per_eV_per_atom": 0.32, "dimensions_of_bonding": 3, "is_polar": false, "nearest_neighbours_Å": {"Mg–Au": 2.75, "Mg–In": 3.13}, "neighbours": {"Mg": "2 Au at 2.75 Å (113° apart), 5 Mg (1 at 3.06 and 4 at 3.24 Å) and 4 In (2 at 3.13 and 2 at 3.18 Å)", "Au": "8 Mg at 2.75 Å [cube]", "In": "8 Mg (4 at 3.13 and 4 at 3.18 Å) and 4 In at 3.24 Å [cuboctahedron]"}, "shortest_distances_of_other_pairs_Å": {"Au–In": 3.73}, "lowest_mixture_of_other_formulas": [{"formula": "MgIn", "space_group": "P4/mmm", "share_of_atoms": 0.476, "formation_energy_eV_per_atom": -0.136, "structure_is_from": "the Materials Project"}, {"formula": "Mg3Au", "space_group": "P6_3cm", "share_of_atoms": 0.381, "formation_energy_eV_per_atom": -0.434, "structure_is_from": "the Materials Project"}, {"formula": "MgAuIn", "space_group": "F-43m", "share_of_atoms": 0.143, "formation_energy_eV_per_atom": -0.464, "structure_is_from": "Alexandria"}], "energy_above_that_mixture_meV_per_atom": 9}, "structure": {"cell": {"a": 4.58, "c": 14.794}, "sites": [["Mg", "8g", 0, 0.5, 0.1034], ["Au", "2a", 0, 0, 0], ["In", "4e", 0, 0, 0.2524]], "relaxed_in": "r²SCAN", "before_relaxation": {"source": "a calculated one from the Alexandria database", "space_group": "I4/mmm", "cell": {"a": 4.62, "c": 14.927}, "sites": [["Mg", "8g", 0, 0.5, 0.1032], ["Au", "2a", 0, 0, 0], ["In", "4e", 0, 0, 0.2527]]}}, "notes_on_the_results": {"notes": ["No moments survive from a start with parallel spins."]}, "run_times": {"relaxation_and_ground_state": ["The learned potential PET-MAD, first guess at the structure, which DFT may not use (7 atoms): 13 s on 4 vCPUs (AMD EPYC).", "Our DFT code, r²SCAN single point, 4 runs (7 atoms): from 8 s (243 k-points, light settings) to 14 s (576 k-points) on 4 vCPUs (AMD EPYC), summing to 42 s.", "Our DFT code, r²SCAN relaxation (7 atoms, 243 k-points, 6 steps): 17 s on 4 vCPUs (AMD EPYC).", "Our DFT code, r²SCAN relaxation (7 atoms, 576 k-points, 7 steps): 12 s on 16 vCPUs (AMD EPYC).", "Our DFT code, r²SCAN single point with band energies (7 atoms, 288 k-points, bands at 153 k-points): 16 s on 4 vCPUs (AMD EPYC).", "Our DFT code, r²SCAN single point with density of states (7 atoms, 147 k-points, 1,176-point k-mesh for the density of states): 11 s on 4 vCPUs (AMD EPYC).", "Our DFT code, r²SCAN+SOC single point with density of states (7 atoms, 147 k-points, 1,176-point k-mesh for the density of states): 13 s on 16 vCPUs (AMD EPYC).", "Together these used 13 vCPU-minutes."]}}